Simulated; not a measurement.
{"formula": "Ni4Ir", "space_group": "I4/m", "property": "magnetic ground state among collinear orders", "method": {"name": "r²SCAN", "program": "dft", "known_error": "On metals of V to Ni other than oxides and halides in our tests, it told rightly whether a magnet has a net moment or is an antiferromagnet in 82 of 96, made strong magnets' net moments 14% too large on average, and gave moments to 13 of 22 that have no magnetic order. Its competing phases and elements may have used one too. Put on one zero, their energies agreed within 0.13 meV per atom in nine of ten, but about one magnetic run in fifty ended in another state."}, "notes": ["The moments are spins alone, and a site's is that within a sphere whose radius is about 0.4 of its atom's shortest bond.", "The values with spin–orbit coupling rest on a further run, with no atom moved and the spins started along c. All the others leave it out.", "Moments that are too large can reverse the polarisation's sign, as they do in iron.", "In our tests r²SCAN made most magnetic metals' net moments too large, a few by over half. A weak moment can be several times too large, and even a large one may not be real.", "The magnetic orders were compared without spin–orbit coupling, which is strong on Ir, and can change which is lowest."], "caution": "Some of these results are doubtful; see the notes after them.", "structure": {"cell": {"a": 5.645, "c": 3.579}, "sites": [["Ni", "8h", 0.1972, 0.4009, 0], ["Ir", "2a", 0, 0, 0]], "relaxed_in": "r²SCAN", "starting_structure": "a calculated one from the Alexandria database"}, "values": {"magnetic_order": "ferromagnetic", "kind_of_order_is_decided_in_this_method": true, "net_moment_μB_per_formula_unit": 3.82, "magnetisation_T": 0.78, "site_moments_μB": {"Ni": 0.82, "Ir": 0.78}, "spin_polarisation_at_fermi_level_percent": -70, "with_spin_orbit": {"sizes_of_spin_moments_μB": {"Ni": 0.78, "Ir": 0.71}, "net_spin_moment_μB_per_formula_unit": 3.57}, "without_it_on_the_same_k_points": {"sizes_of_spin_moments_μB": {"Ni": 0.8, "Ir": 0.76}, "net_spin_moment_μB_per_formula_unit": 3.72}, "list_of_orders": [{"order": "parallel spins", "energy_meV_per_magnetic_atom": 0}, {"order": "spins opposed in all of the Ni–Ni pairs at 2.49 Å, half at 2.51 Å and 3/4 at 2.54 Å (0.3 μB on Ni and no moment on Ir)", "energy_meV_per_magnetic_atom": 48}, {"order": "spins opposed in none of the Ni–Ni pairs at 2.49 Å, none at 2.51 Å and all at 2.54 Å (0.2 μB on Ni and no moment on Ir)", "energy_meV_per_magnetic_atom": 49}, {"order": "spins opposed in none of the Ni–Ni pairs at 2.49 Å, half at 2.51 Å and 1/4 at 2.54 Å (0.2 μB on Ni and 0.1 μB on Ir)", "energy_meV_per_magnetic_atom": 49}]}, "ground_state": {"method": "r²SCAN", "program": "dft", "energy_above_hull_meV_per_atom": 13}, "notes_on_the_results": {"notes": ["By their coarse meshes of k-points, the list's energies can be several meV off.", "The polarisation is averaged over about 0.1 eV, and is negative since it favours the minority spin.", "This is the lowest state found from 11 collinear starts. The list's distances and energies, per Ni or Ir atom, are from rougher runs with fewer k-points, on the structure relaxed from parallel spins. With the two compared states relaxed and with the full k-points, the best other state lies 44 meV per Ni or Ir atom higher. The list leaves out the state without moments, which lies at +49."]}}